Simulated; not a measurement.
{"formula": "Li2B4O7", "space_group": "I4_1cd", "property": "the elastic constants, and the bulk, shear and Young's moduli", "method": {"name": "small strains, starting from the crystal as relaxed in r²SCAN+D3", "program": "our DFT code", "run_in": "r²SCAN+D3", "as_run": ["Our DFT code strained the relaxed crystal, in r²SCAN+D3."], "by_quantity": ["bulk modulus: r²SCAN+D3, Hill's mean"], "in_general": "The cell is strained slightly along each independent direction, its atoms are relaxed, and the elastic constants are read from the stresses, in the ground state's own method and magnetic order. The moduli are Hill's means for a dense polycrystal at 0 K. They say how a perfect crystal gives at first, and nothing of when it yields or breaks. Our DFT code, VASP or ABINIT gives the forces and stresses, and our own scripts fit the constants to them. Outside our DFT code they also relax the atoms, and they correct VASP's stress for its cutoff."}, "notes": ["Our DFT code strained the relaxed crystal, in r²SCAN+D3."], "structure": {"cell": {"a": 9.397, "c": 10.283}, "sites": [["Li", "16b", 0.151, 0.167, 0], ["B", "16b", 0.0549, 0.1123, 0.7356], ["B", "16b", 0.0888, 0.332, 0.6047], ["O", "8a", 0, 0, 0.1538], ["O", "16b", 0.0552, 0.3423, 0.0847], ["O", "16b", 0.0654, 0.1796, 0.3099], ["O", "16b", 0.141, 0.218, 0.6694]], "relaxed_in": "r²SCAN+D3", "starting_structure": "a measured one from the Crystallography Open Database"}, "values": {"bulk_modulus_in_GPa": 44, "shear_modulus_in_GPa": 48, "Young's_modulus_in_GPa": 105}, "notes_on_the_results": {"notes": ["Elastic constants in GPa (atoms relaxed under strains of about 1%, x along a and y in the plane of a and b): C₁₁ = 139, C₁₂ = −5.8, C₁₃ = 26.8, C₃₃ = 49.3, C₄₄ = 58.3, C₆₆ = 57.6.", "A polycrystal, by Hill's mean: bulk modulus 44.1 GPa, shear modulus 47.5 GPa, Young's modulus 105 GPa, Poisson's ratio 0.10."]}, "run_times": {"this_calculation": ["Our DFT code, r²SCAN+D3 relaxation in a fixed cell for the elastic constants, 5 runs (52 atoms, 45 k-points): from 33 s (3 steps) to 3.0 min (8 steps) on 16 vCPUs (AMD EPYC), summing to 8.2 min."]}}